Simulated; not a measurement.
{"formula": "C6H5K2NaO7", "space_group": "P-1", "property": "point defect", "of": {"defect": "O vacancy", "site": ["O", "2i", 0.4071, 0.0912, 0.2023]}, "method": {"name": "HSE06 supercell at one k-point, with the atoms held where r²SCAN+rVV10 left them after a search in PBEsol, and corrected for its size", "program": "VASP 6.6.1, with our DFT code for the band gap and the permittivities, and pydefect 0.10.1 for the correction", "known_error": "Seven anion vacancies' levels were 0.5 eV from measured ones on average."}, "notes": ["Only the nearest neighbours are listed, so longer bonds may be left out.", "The remaining notes are on the crystal's structure and ground state.", "The gap in r²SCAN+rVV10 is typically 20 to 30% too narrow, by our tests."], "caution": "Some of these results are doubtful; see the notes after them.", "structure": {"cell": {"a": 5.444, "b": 7.608, "c": 11.073, "alpha": 82.37, "beta": 88.73, "gamma": 83.83}, "sites": [["K", "2i", 0.2363, 0.4572, 0.1369], ["K", "2i", 0.2511, 0.635, 0.4129], ["Na", "2i", 0.2481, 0.1289, 0.4038], ["H", "2i", 0.0084, 0.8225, 0.8172], ["H", "2i", 0.0419, 0.1187, 0.8671], ["H", "2i", 0.2643, 0.0016, 0.9697], ["H", "2i", 0.2761, 0.7025, 0.8853], ["H", "2i", 0.3482, -0.0253, 0.192], ["C", "2i", 0.2041, 0.7845, 0.8023], ["C", "2i", 0.2392, 0.0775, 0.8785], ["C", "2i", 0.2374, 0.6733, 0.6962], ["C", "2i", 0.2709, 0.0563, 0.656], ["C", "2i", 0.3333, 0.9546, 0.7839], ["C", "2i", 0.3759, 0.2429, 0.8767], ["O", "2i", 0.0493, 0.0673, 0.6227], ["O", "2i", 0.0462, 0.6206, 0.6553], ["O", "2i", 0.2623, 0.3783, 0.9138], ["O", "2i", 0.3999, 0.7667, 0.1588], ["O", "2i", 0.4071, 0.0912, 0.2023], ["O", "2i", 0.4415, 0.1222, 0.5933], ["O", "2i", 0.452, 0.6426, 0.654]], "relaxed_in": "r²SCAN+rVV10", "starting_structure": "a measured one from the Crystallography Open Database"}, "values": {"host_band_gap_eV": 6.24, "stable_charges": [2, 1, 0], "further_charges_may_be_stable": true, "transition_levels": [{"charges": "+2/+1", "above_valence_band_eV": 0.17, "below_conduction_band_eV": 6.07}, {"charges": "+1/0", "above_valence_band_eV": 0.55, "below_conduction_band_eV": 5.69}]}, "ground_state": {"method": "r²SCAN+rVV10", "program": "our DFT code", "energy_above_hull_meV_per_atom": 104, "magnetic_order": "none"}, "notes_on_the_results": {"notes": ["Charges from +2 to −2 were calculated, in a supercell of 126 atoms whose images lie 9.8 Å apart. There, at one mean-value k-point, away from Γ, VASP relaxed ten defect structures with PBEsol, and then, with r²SCAN+rVV10, the best at each charge that the defect held. A relaxation stops, often at its first step in the second functional, once it is predicted to gain under 4 meV more in the first or 8 meV in the second, and that gain is counted. One that runs out of steps may have up to 50 meV left. The size correction (after Kumagai and Oba) uses a static permittivity of 4.3 to 5.7 by axis. Of three sites it is on the one that is lowest at a charge of 0, by 2.63 and 2.98 eV in PBEsol. Its other charges were started only there, and on another site its levels may differ. Of the seven sites that O has, only three were calculated.", "VASP then ran HSE06 on three of the defect's structures and on the perfect cell, with the atoms held. Those are the states that were stable in r²SCAN or might become so, and the hybrid hasn't tested any other charge. The valence-band top is the perfect cell's highest level, moved by r²SCAN's step from its k-point to the true top, and the gap of 6.2 eV is HSE06's by our DFT code.", "As the Fermi level rises through the gap, the defect's charge seems to go from +2 to +1, then 0. (+2/+1) lies 0.17 eV above the valence-band top and 6.07 eV below the conduction-band bottom. (+1/0) lies 0.55 eV above the valence-band top and 5.69 eV below the conduction-band bottom. No negative state was found to be stable in the gap.", "Counting from the valence-band top, the study from r²SCAN+rVV10's energies, in the same gap, has (+2/+1) at 0.19 eV; (+1/0) at 0.56 eV.", "At a charge of 0, one H atom nearby moves 1.0 Å, into the empty site, and then has 1 C at 1.10 Å. At a charge of +1, with one unpaired electron and 63% of the atoms' spin on one C, one H atom nearby moves 1.4 Å away from the site, and then has 2 O at 1.20 Å. At a charge of +2, one H atom nearby moves 1.1 Å away from the site, and then has 1 O at 1.04 Å, while one other H atom moves 0.6 Å.", "That near the valence-band top, and at so high a charge, (+2/+1) may not lie in the gap at all, given the error of the correction for the cell's size.", "The study in r²SCAN has these doubts, which the hybrid hasn't tested. A separate search, for the crystal's doping limits, found this defect lower, with a formation energy at the valence-band top of −1.70 eV at a charge of +2, though perhaps on another site. So a stable charge or a level may be missing or wrong here.", "In the study in r²SCAN, the last hole at a charge of +2 and +1 is bound hardly more deeply, if at all, than one that traps itself in the perfect crystal, which gains 1.06 eV with its self-interaction avoided. So it may belong or pass to the host, and those charges may not be stable. HSE06 often makes so wide a gap too narrow, by a few tenths of an eV or, in the widest, by over 2 eV, so levels may lie further from one edge or both than is given, and one just inside the true gap may be missed."]}, "run_times": {"this_property": ["Our DFT code, r²SCAN single point, 2 runs (42 atoms): 9 s (24 k-points) and 18 s (100 k-points) on 16 vCPUs (AMD EPYC).", "Our DFT code, r²SCAN single point with band energies, 2 runs (42 atoms, 24 k-points): 18 s (bands at 67 k-points) and 22 s (bands at 110 k-points) on 16 vCPUs (AMD EPYC).", "Our DFT code, HSE06 single point with band energies (42 atoms, 18 k-points, bands at 4 k-points): 4.5 min on 16 vCPUs (Intel Xeon).", "Our DFT code, r²SCAN single point with band energies (42 atoms, 50 k-points, bands at 4 k-points): 30 s on 16 vCPUs (Intel Xeon).", "Our DFT code, r²SCAN DFPT Γ-point phonons, permittivity and Born charges with their ground state (42 atoms, 24 k-points, further k-points of its own for the field's response): 4.9 min on 16 vCPUs (Intel Xeon).", "pydefect, finite-size charge corrections, 11 runs: 2 to 4 s each on 4 vCPUs (AMD EPYC), summing to 32 s.", "Its runs, timed or not, include those on the perfect crystal, and the semilocal search for the defect's structures."]}}